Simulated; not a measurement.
{"formula": "LiTlMnI4", "space_group": "I-4", "property": "band gap", "method": {"name": "HSE06, without phonons or spin–orbit coupling, but for the values that name the coupling", "program": "dft", "known_error": "In our tests on 44 magnetic insulators of 3d metals, HSE06 missed the measured gap, mostly an edge of absorption, by 0.7 eV on average, and was usually too wide."}, "notes": ["Whether the gap is direct is judged in the zone of the magnetic cell, which is twice as large as the crystal's primitive cell and folds its bands.", "Excitations within a partly filled d shell can absorb light far below this gap.", "That is with the moments along c, and is only an estimate, since a magnet's band edges may be other states in the two methods.", "The remaining notes are on the crystal's structure and ground state.", "r²SCAN+U+rVV10 can choose the wrong magnetic order, or give one to a crystal that really has none."], "caution": "The crystal's structure or ground state is in some doubt; see the notes after the results.", "values": {"band_gap_eV": 3.81, "gap_type": "direct", "least_direct_gap_eV": 3.81, "band_gap_with_spin_orbit_eV": 3.3, "sizes_of_the_largest_moments_within_atomic_spheres_μB": {"Mn": 4.57}}, "structure": {"cell": {"a": 7.739, "c": 8.877}, "sites": [["Li", "2a", 0, 0, 0], ["Tl", "2b", 0, 0, 0.5], ["Mn", "2c", 0, 0.5, 0.25], ["I", "8g", 0.2002, 0.2224, 0.1612]], "relaxed_in": "r²SCAN+U+rVV10 (U = 1.7 eV on Mn)", "starting_structure": "a calculated one from the Alexandria database"}, "ground_state": {"method": "r²SCAN+U+rVV10", "program": "dft", "energy_above_hull_meV_per_atom": 69, "band_gap_eV": 3.22, "band_gap_with_spin_orbit_eV": 2.71, "magnetic_order": "antiferromagnetic"}, "notes_on_the_results": {"notes": ["The gap with spin–orbit coupling is HSE06's, less the 0.51 eV that the coupling takes from the gap in r²SCAN+U+rVV10 on this structure.", "The remaining notes are on the crystal's structure and ground state.", "The crystal's relaxation moved far from the starting structure.", "The spins lie 7.0 Å or more apart and hardly couple, so they would be paramagnetic at all but the lowest temperatures."]}, "run_times": {"this_property": ["HSE06 single point with band energies (14 atoms, 3×3×3 k-mesh, bands at 6 k-points, spin-polarised): 67 s on 16 vCPUs (Intel Xeon)."]}}